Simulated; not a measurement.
{"step": "CH3CH2I* → CH3CHI* + H*", "covered_by": "dmpd*, 2 in the cell, or 1.3 a nm²", "abbreviations": {"dmpd": "2,4-dimethylpentadienyl, C7H11"}, "face": "Ru(0001)", "about": "Part of a network of reactions for the thermal atomic layer deposition of Ru on itself. The slab was cut from the crystal at rev-vdW-DF2's lattice (a = 2.711, c = 4.276 Å), and is 6.4 Å thick, with its lowest 50% of atoms held. In rev-vdW-DF2's tests of this slab with Cl, CO and an adatom, a finer k-mesh than the energies' moved an energy of adsorption by up to 0.01 eV (0.5%), a wider cell (where the site was the same) by 0.01 eV (0.6%), and more held layers by 0.07 eV (3.3%), where the percentages are of those energies' mean size.", "method": "Plane-wave PAW DFT in our DFT code. rev-vdW-DF2 made the structures and vibrations, from starts that learned potentials proposed, and r²SCAN+rVV10, optB88-vdW and RPBE are single points on those structures. optB88-vdW is close kin to rev-vdW-DF2, so their agreement shows little. RPBE has no dispersion, so it binds large fragments too weakly, to the slab and to each other. A star marks what is adsorbed. Energies are electronic, with no zero-point energy unless they say so. PET-MAD ran with D3 dispersion. The slab is Ru100, with its lowest 50 atoms held, in a cell of 1.59 nm² by 25 Å, with a dipole correction. Its k-mesh is 2×2 shifted for structures and 3×3 shifted for energies, which are extrapolated from a Gaussian smearing of 0.2 eV. Each energy had a search for lower electronic states. rev-vdW-DF2's also tested for a magnet, and the other methods have spin only where it found one. In a bond or a structure the slab's atoms are marked (s) and the layer's (l), and z is from the slab's highest atom under the layer alone. Atoms count as bonded within 1.22 times the sum of their covalent radii plus 0.1 Å, and hollows of different stacking aren't told apart. Wavenumbers are with the slab held still, so by the reduced mass the stretch of a bond to one of its atoms is too low, by up to about half where that atom is much the lighter. The layer is held still too, so the stretch of a heavy atom's bond to one of its light atoms can be several times too low. The layer's copies are spectators, and whatever the equation names is added to them. Every structure has that same count, which stay whole on the slab but are arranged anew, and its energy is taken against the layer alone, as its own search arranged it, which needn't be the lowest way. What is added can squeeze the spectators into the rest of a small cell, which can cost more than on a wide face at this coverage. Only a metal atom that is added, bare or in a complex, may bond to spectators, and not if one of its ligands is their like. Any other bond to one counts as another species, and so as another step. Whether such a layer would form, or last at a process's temperature, isn't tested here. Each reactant and product is at its lowest found, in a cell of its own with the whole layer.", "the_layer_alone_in_rev-vdW-DF2": {"copies_by_their_bonds": {"C to 1 Ru (×3); C to 3 Ru (×2); H to 1 Ru": 2}}, "search": "The learned potential PET-MAD began 18 scans and 40 guesses with the bonds half made, tried tops in 112 further arrangements of the spectators, and refined the lowest. DFT tried 2 of its lowest paths, and a lower one may exist. Moves between sites, of the spectators too, are taken to be faster than the step.", "known_errors": ["Against 15 barriers of small molecules on Ru, Rh, Ir and NiAl, derived from measurements (three are those of functionals that match molecular beams, one of them RPBE), the mean absolute error was 0.41 eV (46% of the mean size) in rev-vdW-DF2, 0.50 (55%) in r²SCAN+rVV10, 0.35 (39%) in optB88-vdW and 0.16 (18%) in RPBE. On average rev-vdW-DF2 put the 7 from the gas 0.56 eV (77%) too low, the 5 splittings on the surface 0.29 eV (31%) too low and the 3 recombinations 0.28 eV (22%) too high. In rev-vdW-DF2, 29 differences between them of over 0.2 eV (0.87 on average) were 58% off, and 86% had the right sign. So rev-vdW-DF2 missed our pass mark (0.2 eV and 25%, with differences under 50% off and 85% right in sign). RPBE met it. Trends between faces are barely tested. No measured case had a halogen, a precursor or a large ligand, or was on Mo or a silicide.", "That check is of clean faces. Among spectators only two values were checked, water's binding among O on Ru and CO's barrier to burning among O on Rh (with 0.44 of a layer, against the measured 0.5), and the mean absolute error was 0.18 eV (20% of the mean size) in rev-vdW-DF2, 0.33 (37%) in r²SCAN+rVV10, 0.18 (21%) in optB88-vdW and 0.27 (30%) in RPBE. These are too few for a pass.", "A lower arrangement may exist. A fragment that is no step's reactant has seldom had such a start.", "Of 161 random states and tops on covered faces, a search twice as long from another seed found one lower by over 0.1 eV for 29 (18%), by 1.12 eV at most, and only a higher one for 25. It found one for 1 of the 2 that had none.", "In 14 random cases with no spin in the narrower cells, VASP's r²SCAN+rVV10 gave the saddles' heights over their two ends within 0.008 eV of this program's on average (1.0% of their mean size), and 0.04 eV at worst."], "outcome": "On the lowest proposed path DFT couldn't converge this step's saddle, so the barrier is only an estimate, which may be too high or too low. The top is no stationary point: DFT relaxed it with its reacting coordinates held where PET-MAD's path was highest, and with springs on any other bond within the adsorbate that was about to part. Its distances from the slab were held too, as a first relaxation slid away from that point or was otherwise unsound. ", "reaction_energy_eV": {"covered": {"rev-vdW-DF2": 0.0, "r²SCAN+rVV10": -0.05, "optB88-vdW": 0.03, "RPBE": 0.38, "range": "0.43 eV, 374% of their mean size (0.08 eV without RPBE)", "signs": "differ, but only by RPBE's"}}, "in_rev-vdW-DF2": {"apart": {"CH3CH2I*": "I to 3 Ru", "CH3CHI*": "C to 1 Ru; I to 3 Ru", "H*": "H to 3 Ru"}, "at_the_top": {"bonds_to_the_slab_Å": {"C5–Ru(s)": [2.29], "H6–Ru(s)": [1.69], "I8–Ru(s)": [2.71]}, "own_bonds_Å": {"C1–H2": 1.1, "C1–H3": 1.1, "C1–H4": 1.1, "C1–C5": 1.51, "C5–H7": 1.1, "C5–I8": 2.27}, "bader_charge_e": -0.12, "bader_charges_e": {"C1": 0.03, "H2": 0.01, "H3": 0.0, "H4": 0.03, "C5": -0.28, "H6": 0.01, "H7": 0.07, "I8": 0.01}, "work_function_eV": {"the_layer_alone": 3.85, "with_it": 3.61}, "wavenumbers_cm-1": "886i 22 54 60 89 164 243 268 335 352 458 903 915 991 1031 1177 1345 1416 1428 1835 2915 2961 2977 2994", "to_the_nearest_spectators_Å": ["I8–H(l) 3.44", "I8–C(l) 3.89"], "structure_Å": "C1 0.00 0.00 3.28; H2 0.34 -1.05 3.28; H3 0.16 0.43 4.29; H4 -1.08 0.00 3.08; C5 0.67 0.82 2.21; H6 0.55 -0.23 1.27; H7 0.37 1.87 2.24; I8 2.90 0.96 2.58; Ru(s) 0.55 0.78 -0.07; Ru(s) 3.27 0.79 -0.10; H(l) 6.20 1.82 3.07; C(l) 6.10 -1.07 1.70"}}, "notes": ["Some of the clean face's values are from a cell of another width.", "The clean face's top is no saddle.", "Past the top further bonds part, to give CH3CH* + H* + I*, so the path doesn't end at the equation's products."], "doubts": ["The barrier to getting through the layer from the gas has no estimate here, and may be what limits this step."], "run_times": ["a search for a fragment's layers with the learned potential PET-MAD (244 atoms): 5,777 s on 16 vCPUs (AMD EPYC).", "anneals by molecular dynamics, and relaxations with a learned potential, and not DFT (136 atoms): 109 s on one shared H100.", "relaxations with a learned potential, and not DFT (136 atoms): 1 s on one shared H100.", "rev-vdW-DF2 relaxation of a slab in our DFT code, 4 runs (136 atoms): 282 to 364 s each on 16 vCPUs (AMD EPYC).", "rev-vdW-DF2 single point on a slab in our DFT code, with a search for lower electronic states, 4 runs (136 to 144 atoms): 92 to 2,778 s each on 16 vCPUs (AMD EPYC, Intel Xeon).", "a search for a fragment's poses with the learned potential PET-MAD (108 atoms): 499 s on 16 vCPUs (AMD EPYC).", "a search for a step's saddles with the learned potential PET-MAD, 2 runs (108 to 144 atoms): 3,061 to 3,482 s each on 16 vCPUs (AMD EPYC, Intel Xeon).", "a search for a fragment's poses among spectators with the learned potential PET-MAD (144 atoms): 564 s on 16 vCPUs (Intel Xeon).", "rev-vdW-DF2 search for a saddle and its ends in our DFT code, with the learned potential PET-MAD choosing the steps, 2 runs (144 atoms): 10,020 to 11,607 s each on 16 vCPUs (AMD EPYC, Intel Xeon).", "r²SCAN+rVV10 single point on a slab in our DFT code, with a search for lower electronic states, 2 runs (136 to 144 atoms): 489 to 1,225 s each on 16 vCPUs (AMD EPYC, Intel Xeon).", "optB88-vdW single point on a slab in our DFT code, with a search for lower electronic states, 2 runs (136 to 144 atoms): 145 to 314 s each on 16 vCPUs (AMD EPYC, Intel Xeon).", "RPBE single point on a slab in our DFT code, with a search for lower electronic states, 2 runs (136 to 144 atoms): 117 to 175 s each on 16 vCPUs (AMD EPYC, Intel Xeon).", "rev-vdW-DF2 relaxation of a held top in our DFT code, with the learned potential PET-MAD choosing the steps, 2 runs (144 atoms): 192 to 224 s each on 16 vCPUs (Intel Xeon).", "rev-vdW-DF2 force constants of an adsorbate by finite differences in our DFT code, 2 runs (144 atoms): 1,469 to 1,654 s each on 16 vCPUs (Intel Xeon)."]}